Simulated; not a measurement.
{"formula": "MgRh4In3", "space_group": "I4/mmm", "property": "optical response and colour of a metal", "method": {"name": "r²SCAN", "program": "dft", "known_error": "In our tests on 21 metals, its reflectance near 633 nm missed the measured one by 4 percentage points in the median, but by 19 to 28 in copper, TiN and AuAl₂, and in an earlier test by 38 in VN."}, "notes": ["The spectrum is that of independent particles, without local fields or spin–orbit coupling. The free electrons' damping isn't calculated, but taken as 0.1 eV. The transitions between bands are smeared by 0.1 eV, and their lifetimes, which would smooth peaks and dips, are left out.", "A reflectance is a flat surface's at normal incidence, and the colour is that of its mirror reflection in daylight. They and ε are means over polarisations. The film is free-standing and has that mean ε, and the sunlight is AM1.5G. The sphere is far smaller than the wavelength, and a value for a range is a mean over photon energy.", "The lowest plasmon is taken as the first energy at which ε₁ rises through zero with an ε₂ under 2, or under 5 if that zero is sharp. The strongest peak of energy loss can lie far higher. Over 8 eV ε₁ often grazes zero, so the plasmon can be many eV wide, and another zero could have counted. Its energy hasn't been tested against measurement."], "values": {"unscreened_plasma_energy_of_free_electrons_eV": 4.55, "least_unscreened_plasma_energy_over_polarisations_eV": 4.39, "polarisation_of_plasmon_and_onset": "none, as they are those of the mean ε", "lowest_plasmon_eV": 14.35, "interband_onset_eV": null, "reflectance_percent": {"450 nm": 49, "550 nm": 53, "633 nm": 53, "650 nm": 53}, "permittivity_at_633_nm": {"ε1": 0.1, "ε2": 20}, "interband_ε2": {"0.5 eV": 16, "0.75 eV": 20, "1 eV": 26, "1.25 eV": 25, "1.5 eV": 22, "2 eV": 19, "3 eV": 11, "5 eV": 8.2}, "colour_CIELAB": {"L*": 78, "a*": -1, "b*": 4, "C*": 4}, "sunlight_absorbed_by_an_opaque_piece_percent": 45, "daylight_through_a_10_nm_film_percent": 26, "width_of_hyperbolic_range_eV": 0.0, "absorption_of_a_small_sphere_in_water_um2_per_um3": {"400 to 700 nm": 19, "700 to 1350 nm": 5.9}, "mean_interband_ε2_from_800_to_2500_nm": 22}, "structure": {"cell": {"a": 4.49, "c": 12.705}, "sites": [["Mg", "2a", 0, 0, 0], ["Rh", "8g", 0, 0.5, 0.1248], ["In", "2b", 0, 0, 0.5], ["In", "4e", 0, 0, 0.2475]], "relaxed_in": "r²SCAN", "starting_structure": "a calculated one from the Alexandria database"}, "ground_state": {"method": "r²SCAN", "program": "dft", "energy_above_hull_meV_per_atom": 0, "magnetic_order": "none"}, "notes_on_the_results": {"notes": ["The free electrons' plasma energy is 4.55 eV (4.6 across c and 4.4 along c). The mean ε₁ first rises through zero at 0.85 eV, but with an ε₂ of 26 that is too damped to count as a plasmon. The lowest zero that is sharp, or has little loss, is the plasmon at 14.35 eV.", "Up to 8 eV, the mean ε₂ of the transitions between bands has local peaks of 26 at 1.1 eV, 9.0 at 5.2 eV and 8.3 at 7.3 eV. It is already over 1 at 0.3 eV, the lowest energy that is looked at, so no onset is given. A clear window, in which it stays under 1 just above the plasmon, is looked for only where the plasmon lies under 5 eV.", "At 633 nm, by axis, ε is −0.15 + 19i across c and 0.58 + 20i along c.", "Between 0.5 and 5 eV, a small sphere of it in water absorbs with its most prominent peak at 3.84 eV, where its cross-section for each volume is 50 μm² per μm³ and ε is 0.07 + 5.7i for the polarisation that absorbs most. The sphere's plasmon needs ε₁ near −3.5 and a small ε₂.", "From 3.69 eV to 3.82 eV, ε₁ is negative for one polarisation and positive for another, and that is the widest of several such stretches. But to count as hyperbolic it has to be larger in size than ε₂ in both, and no such range is 0.05 eV wide. Within that stretch it comes nearest at 3.76 eV, where ε is −0.23 + 6.0i across c and 0.22 + 6.2i along c."]}, "run_times": {"this_property": ["r²SCAN single point with independent-particle optics (8 atoms, 512 k-points, 59 empty bands): 9.6 min on 4 vCPUs (AMD EPYC)."]}}